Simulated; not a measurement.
{"material": "amorphous Ge₀.₉Sm₀.₁O₁.₉₅ on GaN", "family": "amorphous insulators on GaN and silicon carbide", "design": {"channel": "GaN", "host": "Ge", "guest": "Sm", "share": 0.1, "nitrogen": 0}, "what": "one periodic stack of amorphous Ge₀.₉Sm₀.₁O₁.₉₅ and GaN(0001), with two interfaces", "formula": "Ga120Sm4Ge36H18N120O87", "method": "Quenched from the melt with the learned potential PET-MAD, and partly relaxed in r²SCAN (our DFT code) with the channel's inner planes held. The barriers use this stack's line-up, HSE06 edges for the channel, and dielectric-dependent PBE0 edges for the vibrating glass. The channel is two mirrored halves, whose backs are capped with hydrogen and face each other across a gap.", "check_against_measurements": {"summary": "Barriers for holes were compared with 18 photoemission values from three groups, mostly of simple oxides on GaN. A change of insulator within one group's values was 0.63 eV off, against 1.03 eV for predicting no change, but among the metal oxides alone it was hardly better than predicting no change. Barriers for electrons failed the same check (1.6 eV off, no better than no change), and oxynitrides, the interface's own dipole and the other properties are unchecked.", "properties": {"barrier for holes": {"bar": "missed, with an error in a change of 0.63 eV, where 0.5 was allowed and predicting no change gives 1.03", "least_change_taken_as_resolved": "0.65 eV"}}, "failed": {"barrier for electrons": "an error in a change of 1.63 eV, against a bar of 0.50 and 1.60 for predicting no change"}}, "known_limit": "Against 12 measured cases on GaN and SiC, ten of this method's conduction edges were within about 0.8 eV, as often high as low. MgO's was about 3 eV too low, and that of an oxide of Al and Ti 1.5 eV too high. So a change in the barrier for electrons between insulators was no better than predicting none. Where our DFT code holds a lanthanide's 4f shell in the core, it uses pslibrary's PAW files with an added f projector. That projector was set by agreement with VASP, so a repeat in VASP isn't wholly independent.", "caveats": ["The learned potential treated Sm as Y. DFT has Sm with its 4f shell in the core, so the edges leave out any 4f levels.", "By our own rule, a cell is partly crystallised if its cations' strongest Bragg peak is over half a perfect crystal's. Glassy ones have 0.15 to 0.4 of it, and some lie between.", "The hybrid's gaps of these glasses can miss those of real films by about 2 eV either way. Silica's is 9.9 eV against a measured 8.9 (Afanas'ev and Stesmans, 2000), and MgO's barriers on GaN are 2.3 eV for holes and 0.1 for electrons, against a measured 1.2 and 2.8 (Supardan and colleagues, 2019)."], "quench_ps": 13.8, "partly_crystallised": false, "strongest_bragg_peak_of_the_cations": 0.238, "barriers_ev": {"electrons": 1.166, "holes": 1.96}, "r2scan_gap_at_one_k_point_ev": 2.279, "largest_force_left_ev_angstrom": 0.037, "structure_from_learned_potential": {"lattice_angstrom": [[9.567, 5.524, 0.0], [-9.567, 5.524, 0.0], [0.0, 0.0, 49.287]], "sites_fractional": [["Ga", 0.0021, 0.5018, 0.5669], ["Ga", 0.166, 0.8273, 0.5669], ["Ga", 0.0042, 0.996, 0.57], ["Ga", 0.1763, 0.3327, 0.569], ["Ga", 0.3283, 0.6617, 0.5696], ["Ga", 0.332, 0.1626, 0.57], ["Ga", 0.5084, 0.5039, 0.5655], ["Ga", 0.6686, 0.8412, 0.5704], ["Ga", 0.5006, 0.9984, 0.5692], ["Ga", 0.6695, 0.3377, 0.5702], ["Ga", 0.8258, 0.6568, 0.5697], ["Ga", 0.8361, 0.1724, 0.5699], ["N", 0.167, 0.6641, 0.5542], ["N", 0.3353, 0.0006, 0.5557], ["N", 0.1691, 0.1631, 0.5561], ["N", 0.3402, 0.5018, 0.5554], ["N", 0.497, 0.8305, 0.5571], ["N", 0.498, 0.3312, 0.557], ["N", 0.6682, 0.6757, 0.5559], ["N", 0.8396, 0.0056, 0.5577], ["N", 0.6691, 0.1687, 0.5565], ["N", 0.8309, 0.4968, 0.5544], ["N", 0.9936, 0.8246, 0.5564], ["N", 0.0068, 0.3329, 0.557], ["Ga", 0.1669, 0.6664, 0.5157], ["Ga", 0.3341, 0.0005, 0.5165], ["Ga", 0.1671, 0.166, 0.5167], ["Ga", 0.3338, 0.5007, 0.5161], ["Ga", 0.4993, 0.8326, 0.5172], ["Ga", 0.4996, 0.332, 0.5166], ["Ga", 0.6679, 0.669, 0.5163], ["Ga", 0.8346, 0.0011, 0.5174], ["Ga", 0.6672, 0.1673, 0.517], ["Ga", 0.8325, 0.4996, 0.516], ["Ga", 0.9985, 0.8317, 0.5168], ["Ga", 0.0007, 0.3328, 0.5169], ["N", 0.0, 0.5, 0.5036], ["N", 0.1667, 0.8333, 0.5036], ["N", 0.0, 0.0, 0.5036], ["N", 0.1667, 0.3333, 0.5036], ["N", 0.3333, 0.6667, 0.5036], ["N", 0.3333, 0.1667, 0.5036], ["N", 0.5, 0.5, 0.5036], ["N", 0.6667, 0.8333, 0.5036], ["N", 0.5, 0.0, 0.5036], ["N", 0.6667, 0.3333, 0.5036], ["N", 0.8333, 0.6667, 0.5036], ["N", 0.8333, 0.1667, 0.5036], ["Ga", 0.0, 0.5, 0.4639], ["Ga", 0.1667, 0.8333, 0.4639], ["Ga", 0.0, 0.0, 0.4639], ["Ga", 0.1667, 0.3333, 0.4639], ["Ga", 0.3333, 0.6667, 0.4639], ["Ga", 0.3333, 0.1667, 0.4639], ["Ga", 0.5, 0.5, 0.4639], ["Ga", 0.6667, 0.8333, 0.4639], ["Ga", 0.5, 0.0, 0.4639], ["Ga", 0.6667, 0.3333, 0.4639], ["Ga", 0.8333, 0.6667, 0.4639], ["Ga", 0.8333, 0.1667, 0.4639], ["N", 0.1667, 0.6667, 0.4509], ["N", 0.3333, 1.0, 0.4509], ["N", 0.1667, 0.1667, 0.4509], ["N", 0.3333, 0.5, 0.4509], ["N", 0.5, 0.8333, 0.4509], ["N", 0.5, 0.3333, 0.4509], ["N", 0.6667, 0.6667, 0.4509], ["N", 0.8333, 1.0, 0.4509], ["N", 0.6667, 0.1667, 0.4509], ["N", 0.8333, 0.5, 0.4509], ["N", 0.0, 0.8333, 0.4509], ["N", 1.0, 0.3333, 0.4509], ["Ga", 0.1667, 0.6667, 0.4112], ["Ga", 0.3333, 1.0, 0.4112], ["Ga", 0.1667, 0.1667, 0.4112], ["Ga", 0.3333, 0.5, 0.4112], ["Ga", 0.5, 0.8333, 0.4112], ["Ga", 0.5, 0.3333, 0.4112], ["Ga", 0.6667, 0.6667, 0.4112], ["Ga", 0.8333, 1.0, 0.4112], ["Ga", 0.6667, 0.1667, 0.4112], ["Ga", 0.8333, 0.5, 0.4112], ["Ga", 0.0, 0.8333, 0.4112], ["Ga", 1.0, 0.3333, 0.4112], ["N", 0.0, 0.5, 0.3982], ["N", 0.1667, 0.8333, 0.3982], ["N", 0.0, 0.0, 0.3982], ["N", 0.1667, 0.3333, 0.3982], ["N", 0.3333, 0.6667, 0.3982], ["N", 0.3333, 0.1667, 0.3982], ["N", 0.5, 0.5, 0.3982], ["N", 0.6667, 0.8333, 0.3982], ["N", 0.5, 0.0, 0.3982], ["N", 0.6667, 0.3333, 0.3982], ["N", 0.8333, 0.6667, 0.3982], ["N", 0.8333, 0.1667, 0.3982], ["Ga", 0.0, 0.5, 0.3585], ["Ga", 0.1667, 0.8333, 0.3585], ["Ga", 0.0, 0.0, 0.3585], ["Ga", 0.1667, 0.3333, 0.3585], ["Ga", 0.3333, 0.6667, 0.3585], ["Ga", 0.3333, 0.1667, 0.3585], ["Ga", 0.5, 0.5, 0.3585], ["Ga", 0.6667, 0.8333, 0.3585], ["Ga", 0.5, 0.0, 0.3585], ["Ga", 0.6667, 0.3333, 0.3585], ["Ga", 0.8333, 0.6667, 0.3585], ["Ga", 0.8333, 0.1667, 0.3585], ["N", 0.1667, 0.6667, 0.3455], ["N", 0.3333, 1.0, 0.3455], ["N", 0.1667, 0.1667, 0.3455], ["N", 0.3333, 0.5, 0.3455], ["N", 0.5, 0.8333, 0.3455], ["N", 0.5, 0.3333, 0.3455], ["N", 0.6667, 0.6667, 0.3455], ["N", 0.8333, 1.0, 0.3455], ["N", 0.6667, 0.1667, 0.3455], ["N", 0.8333, 0.5, 0.3455], ["N", 0.0, 0.8333, 0.3455], ["N", 1.0, 0.3333, 0.3455], ["H", 0.3333, 1.0, 0.3248], ["H", 0.1667, 0.1667, 0.3248], ["H", 0.3333, 0.5, 0.3248], ["H", 0.5, 0.8333, 0.3248], ["H", 0.6667, 0.6667, 0.3248], ["H", 0.6667, 0.1667, 0.3248], ["H", 0.8333, 0.5, 0.3248], ["H", 0.0, 0.8333, 0.3248], ["H", 1.0, 0.3333, 0.3248], ["Ga", 0.0032, 0.4969, 0.9994], ["Ga", 0.1625, 0.8313, 0.0006], ["Ga", 0.0004, 0.0036, 0.0011], ["Ga", 0.1697, 0.3318, 0.0011], ["Ga", 0.3431, 0.6683, 0.9983], ["Ga", 0.3354, 0.1669, 0.0008], ["Ga", 0.5, 0.4972, 0.9993], ["Ga", 0.6728, 0.837, 0.0008], ["Ga", 0.4961, 0.9979, 0.0004], ["Ga", 0.6714, 0.3392, 0.998], ["Ga", 0.8341, 0.6664, 0.0023], ["Ga", 0.8362, 0.1691, 0.0002], ["N", 0.1724, 0.6679, 0.0109], ["N", 0.3289, 0.9965, 0.0138], ["N", 0.1692, 0.1662, 0.0138], ["N", 0.336, 0.5002, 0.013], ["N", 0.5049, 0.8354, 0.0129], ["N", 0.5036, 0.3324, 0.0131], ["N", 0.6651, 0.6665, 0.0129], ["N", 0.8336, 0.0023, 0.0139], ["N", 0.6654, 0.1674, 0.0116], ["N", 0.8386, 0.5007, 0.0134], ["N", 0.001, 0.8357, 0.0137], ["N", 0.0033, 0.3332, 0.0138], ["Ga", 0.1678, 0.6666, 0.0518], ["Ga", 0.3327, 0.9997, 0.0529], ["Ga", 0.1673, 0.1668, 0.0529], ["Ga", 0.3341, 0.5002, 0.0524], ["Ga", 0.5005, 0.8335, 0.0524], ["Ga", 0.5011, 0.3333, 0.0524], ["Ga", 0.6657, 0.6663, 0.0526], ["Ga", 0.8332, 0.0005, 0.053], ["Ga", 0.6665, 0.1672, 0.0518], ["Ga", 0.8338, 0.4991, 0.0526], ["Ga", 0.0007, 0.8341, 0.0531], ["Ga", 0.0005, 0.3333, 0.0528], ["N", 0.0, 0.5, 0.0657], ["N", 0.1667, 0.8333, 0.0657], ["N", 0.0, 0.0, 0.0657], ["N", 0.1667, 0.3333, 0.0657], ["N", 0.3333, 0.6667, 0.0657], ["N", 0.3333, 0.1667, 0.0657], ["N", 0.5, 0.5, 0.0657], ["N", 0.6667, 0.8333, 0.0657], ["N", 0.5, 0.0, 0.0657], ["N", 0.6667, 0.3333, 0.0657], ["N", 0.8333, 0.6667, 0.0657], ["N", 0.8333, 0.1667, 0.0657], ["Ga", 0.0, 0.5, 0.1054], ["Ga", 0.1667, 0.8333, 0.1054], ["Ga", 0.0, 0.0, 0.1054], ["Ga", 0.1667, 0.3333, 0.1054], ["Ga", 0.3333, 0.6667, 0.1054], ["Ga", 0.3333, 0.1667, 0.1054], ["Ga", 0.5, 0.5, 0.1054], ["Ga", 0.6667, 0.8333, 0.1054], ["Ga", 0.5, 0.0, 0.1054], ["Ga", 0.6667, 0.3333, 0.1054], ["Ga", 0.8333, 0.6667, 0.1054], ["Ga", 0.8333, 0.1667, 0.1054], ["N", 0.1667, 0.6667, 0.1184], ["N", 0.3333, 1.0, 0.1184], ["N", 0.1667, 0.1667, 0.1184], ["N", 0.3333, 0.5, 0.1184], ["N", 0.5, 0.8333, 0.1184], ["N", 0.5, 0.3333, 0.1184], ["N", 0.6667, 0.6667, 0.1184], ["N", 0.8333, 1.0, 0.1184], ["N", 0.6667, 0.1667, 0.1184], ["N", 0.8333, 0.5, 0.1184], ["N", 0.0, 0.8333, 0.1184], ["N", 1.0, 0.3333, 0.1184], ["Ga", 0.1667, 0.6667, 0.1581], ["Ga", 0.3333, 1.0, 0.1581], ["Ga", 0.1667, 0.1667, 0.1581], ["Ga", 0.3333, 0.5, 0.1581], ["Ga", 0.5, 0.8333, 0.1581], ["Ga", 0.5, 0.3333, 0.1581], ["Ga", 0.6667, 0.6667, 0.1581], ["Ga", 0.8333, 1.0, 0.1581], ["Ga", 0.6667, 0.1667, 0.1581], ["Ga", 0.8333, 0.5, 0.1581], ["Ga", 0.0, 0.8333, 0.1581], ["Ga", 1.0, 0.3333, 0.1581], ["N", 0.0, 0.5, 0.1711], ["N", 0.1667, 0.8333, 0.1711], ["N", 0.0, 0.0, 0.1711], ["N", 0.1667, 0.3333, 0.1711], ["N", 0.3333, 0.6667, 0.1711], ["N", 0.3333, 0.1667, 0.1711], ["N", 0.5, 0.5, 0.1711], ["N", 0.6667, 0.8333, 0.1711], ["N", 0.5, 0.0, 0.1711], ["N", 0.6667, 0.3333, 0.1711], ["N", 0.8333, 0.6667, 0.1711], ["N", 0.8333, 0.1667, 0.1711], ["Ga", 0.0, 0.5, 0.2108], ["Ga", 0.1667, 0.8333, 0.2108], ["Ga", 0.0, 0.0, 0.2108], ["Ga", 0.1667, 0.3333, 0.2108], ["Ga", 0.3333, 0.6667, 0.2108], ["Ga", 0.3333, 0.1667, 0.2108], ["Ga", 0.5, 0.5, 0.2108], ["Ga", 0.6667, 0.8333, 0.2108], ["Ga", 0.5, 0.0, 0.2108], ["Ga", 0.6667, 0.3333, 0.2108], ["Ga", 0.8333, 0.6667, 0.2108], ["Ga", 0.8333, 0.1667, 0.2108], ["N", 0.1667, 0.6667, 0.2238], ["N", 0.3333, 1.0, 0.2238], ["N", 0.1667, 0.1667, 0.2238], ["N", 0.3333, 0.5, 0.2238], ["N", 0.5, 0.8333, 0.2238], ["N", 0.5, 0.3333, 0.2238], ["N", 0.6667, 0.6667, 0.2238], ["N", 0.8333, 1.0, 0.2238], ["N", 0.6667, 0.1667, 0.2238], ["N", 0.8333, 0.5, 0.2238], ["N", 0.0, 0.8333, 0.2238], ["N", 1.0, 0.3333, 0.2238], ["H", 0.3333, 1.0, 0.2445], ["H", 0.1667, 0.1667, 0.2445], ["H", 0.3333, 0.5, 0.2445], ["H", 0.5, 0.8333, 0.2445], ["H", 0.6667, 0.6667, 0.2445], ["H", 0.6667, 0.1667, 0.2445], ["H", 0.8333, 0.5, 0.2445], ["H", 0.0, 0.8333, 0.2445], ["H", 1.0, 0.3333, 0.2445], ["O", 0.6657, 0.4481, 0.7719], ["O", 0.7053, 0.6745, 0.7363], ["O", 0.2629, 0.5884, 0.7739], ["O", 0.2331, 0.3381, 0.6041], ["Ge", 0.2664, 0.239, 0.6953], ["O", 0.0515, 0.1512, 0.8729], ["O", 0.3457, 0.2051, 0.7927], ["O", 0.5184, 0.1528, 0.6563], ["Ge", 0.2486, 0.0409, 0.7749], ["O", 0.5934, 0.463, 0.6514], ["O", 0.3327, 0.1449, 0.9637], ["O", 0.1333, 0.7447, 0.8435], ["O", 0.695, 0.8607, 0.9612], ["O", 0.6071, 0.6858, 0.6839], ["Ge", 0.95, 0.9231, 0.7928], ["Sm", 0.547, 0.2568, 0.861], ["Sm", 0.1688, 0.6894, 0.8043], ["Ge", 0.9828, 0.7773, 0.6665], ["Ge", 0.8597, 0.3339, 0.8232], ["Ge", 0.9629, 0.7522, 0.9415], ["Ge", 0.7917, 0.0845, 0.7172], ["O", 0.9322, 0.6309, 0.7471], ["Ge", 0.3232, 0.0093, 0.7157], ["O", 0.3854, 0.4156, 0.6925], ["Ge", 0.9196, 0.3687, 0.6272], ["O", 0.4037, 0.0303, 0.841], ["O", 0.3982, 0.659, 0.9632], ["O", 0.3922, 0.7792, 0.8169], ["O", 0.7806, 0.318, 0.8546], ["O", 0.3545, 0.3988, 0.9151], ["O", 0.8977, 0.1705, 0.7455], ["O", 0.6113, 0.1161, 0.8872], ["O", 0.2474, 0.4355, 0.8241], ["Ge", 0.6061, 0.7284, 0.7181], ["O", 0.3801, 0.8548, 0.8735], ["Ge", 0.0815, 0.2653, 0.7433], ["O", 0.5188, 0.4596, 0.9641], ["O", 0.6569, 0.9803, 0.8411], ["O", 0.076, 0.0108, 0.7667], ["Ge", 0.4742, 0.9083, 0.8394], ["O", 0.0437, 0.9971, 0.8218], ["O", 0.261, 0.6083, 0.6036], ["Ge", 0.5047, 0.1458, 0.6215], ["O", 0.144, 0.9369, 0.8807], ["O", 0.1411, 0.8427, 0.9586], ["Ge", 0.5657, 0.0602, 0.6788], ["O", 0.1742, 0.1993, 0.7259], ["O", 0.1414, 0.2968, 0.7771], ["O", 0.8202, 0.0349, 0.9146], ["O", 0.9775, 0.482, 0.8078], ["O", 0.1827, 0.8251, 0.6032], ["O", 0.5655, 0.3705, 0.8255], ["Ge", 0.0567, 0.7179, 0.722], ["Ge", 0.5122, 0.3729, 0.7929], ["O", 0.9158, 0.8524, 0.9217], ["Ge", 0.1717, 0.1071, 0.8862], ["O", 0.6773, 0.9077, 0.7229], ["O", 0.6352, 0.9815, 0.6576], ["O", 0.1472, 0.9097, 0.6536], ["Ge", 0.7803, 0.0687, 0.814], ["Ge", 0.7752, 0.4394, 0.931], ["O", 0.3699, 0.0701, 0.7487], ["O", 0.169, 0.1257, 0.9213], ["O", 0.0462, 0.9916, 0.6056], ["O", 0.8596, 0.1779, 0.9633], ["Ge", 0.1974, 0.2901, 0.932], ["O", 0.8203, 0.189, 0.6102], ["O", 0.9012, 0.0502, 0.6399], ["O", 0.1809, 0.3331, 0.9644], ["Ge", 0.2629, 0.5924, 0.7378], ["O", 0.8356, 0.6758, 0.9659], ["Ge", 0.8625, 0.9581, 0.94], ["O", 0.21, 0.8852, 0.7894], ["Ge", 0.4965, 0.5273, 0.6673], ["Ge", 0.2834, 0.4563, 0.7904], ["O", 0.7379, 0.1922, 0.8013], ["Ge", 0.5365, 0.753, 0.9419], ["Ge", 0.7376, 0.0129, 0.6284], ["O", 0.9233, 0.603, 0.9222], ["O", 0.3347, 0.1188, 0.61], ["Sm", 0.1544, 0.2142, 0.8328], ["O", 0.842, 0.3325, 0.9181], ["O", 0.136, 0.4274, 0.7268], ["O", 0.076, 0.3975, 0.6417], ["O", 0.8073, 0.3993, 0.6473], ["O", 0.1406, 0.8992, 0.7167], ["O", 0.8116, 0.9662, 0.7922], ["O", 0.5218, 0.0126, 0.6065], ["Ge", 0.7797, 0.622, 0.7616], ["O", 0.927, 0.2052, 0.8329], ["O", 0.7142, 0.3563, 0.9618], ["Ge", 0.9566, 0.3299, 0.9447], ["O", 0.5198, 0.854, 0.9175], ["O", 0.9217, 0.8811, 0.6816], ["O", 0.9262, 0.1327, 0.6941], ["O", 0.3651, 0.1575, 0.6966], ["O", 0.8504, 0.7399, 0.7888], ["O", 0.3171, 0.2082, 0.8649], ["Ge", 0.7439, 0.5077, 0.6318], ["Ge", 0.5209, 0.4801, 0.9298], ["O", 0.4493, 0.4848, 0.7819], ["O", 0.625, 0.4195, 0.9124], ["O", 0.5882, 0.6565, 0.9218], ["O", 0.986, 0.6582, 0.6896], ["O", 0.4179, 0.9443, 0.698], ["O", 0.6781, 0.872, 0.607], ["O", 0.6223, 0.3061, 0.607], ["O", 0.8802, 0.6808, 0.6396], ["O", 0.6923, 0.1554, 0.7039], ["O", 0.3887, 0.55, 0.6447], ["Ge", 0.2404, 0.472, 0.6242], ["O", 0.2067, 0.7085, 0.7299], ["Ge", 0.2397, 0.8966, 0.8587], ["Ge", 0.9767, 0.0516, 0.6704], ["Ge", 0.1671, 0.9545, 0.6193], ["O", 0.1559, 0.1709, 0.667], ["O", 0.0226, 0.4855, 0.9625], ["O", 0.0591, 0.3132, 0.9182], ["Sm", 0.8588, 0.1861, 0.8848], ["Ge", 0.3184, 0.9944, 0.9505], ["O", 0.9908, 0.0151, 0.9646], ["Ge", 0.4812, 0.9672, 0.9021], ["O", 0.4316, 0.6479, 0.7281], ["O", 0.3561, 0.0037, 0.9159], ["O", 0.7133, 0.5602, 0.5993], ["O", 0.4354, 0.9506, 0.965], ["O", 0.9446, 0.4841, 0.6016]]}, "structure_after_r2scan": {"lattice_angstrom": [[9.567, 5.524, 0.0], [-9.567, 5.524, 0.0], [0.0, 0.0, 49.287]], "sites_fractional": [["Ga", 0.9991, 0.5018, 0.5667], ["Ga", 0.1646, 0.827, 0.5675], ["Ga", 0.002, 0.9965, 0.5697], ["Ga", 0.1741, 0.3329, 0.5696], ["Ga", 0.3267, 0.6608, 0.57], ["Ga", 0.3303, 0.1626, 0.5697], ["Ga", 0.5092, 0.5049, 0.5661], ["Ga", 0.6669, 0.8413, 0.5703], ["Ga", 0.4989, 0.9976, 0.5694], ["Ga", 0.6658, 0.3353, 0.5697], ["Ga", 0.8239, 0.6573, 0.5693], ["Ga", 0.8342, 0.1731, 0.57], ["N", 0.1659, 0.6643, 0.5545], ["N", 0.3337, 0.0001, 0.556], ["N", 0.1678, 0.1641, 0.5562], ["N", 0.3394, 0.5012, 0.556], ["N", 0.495, 0.8301, 0.5571], ["N", 0.4961, 0.3314, 0.5567], ["N", 0.6674, 0.6768, 0.5556], ["N", 0.8379, 0.0065, 0.5577], ["N", 0.6669, 0.1673, 0.5564], ["N", 0.8278, 0.4962, 0.5543], ["N", 0.9929, 0.825, 0.5564], ["N", 0.0047, 0.3333, 0.5571], ["Ga", 0.167, 0.6666, 0.5158], ["Ga", 0.3339, 0.0003, 0.5166], ["Ga", 0.1671, 0.1664, 0.5168], ["Ga", 0.3338, 0.5007, 0.5165], ["Ga", 0.4989, 0.8325, 0.5172], ["Ga", 0.4993, 0.3322, 0.5165], ["Ga", 0.6676, 0.6691, 0.5162], ["Ga", 0.8343, 0.0013, 0.5174], ["Ga", 0.6669, 0.167, 0.5169], ["Ga", 0.8322, 0.4996, 0.5159], ["Ga", 0.9985, 0.8317, 0.5169], ["Ga", 0.0005, 0.3327, 0.517], ["N", 0.0, 0.5, 0.5036], ["N", 0.1667, 0.8333, 0.5036], ["N", 0.0, 0.0, 0.5036], ["N", 0.1667, 0.3333, 0.5036], ["N", 0.3333, 0.6667, 0.5036], ["N", 0.3333, 0.1667, 0.5036], ["N", 0.5, 0.5, 0.5036], ["N", 0.6667, 0.8333, 0.5036], ["N", 0.5, 0.0, 0.5036], ["N", 0.6667, 0.3333, 0.5036], ["N", 0.8333, 0.6667, 0.5036], ["N", 0.8333, 0.1667, 0.5036], ["Ga", 0.0, 0.5, 0.4639], ["Ga", 0.1667, 0.8333, 0.4639], ["Ga", 0.0, 0.0, 0.4639], ["Ga", 0.1667, 0.3333, 0.4639], ["Ga", 0.3333, 0.6667, 0.4639], ["Ga", 0.3333, 0.1667, 0.4639], ["Ga", 0.5, 0.5, 0.4639], ["Ga", 0.6667, 0.8333, 0.4639], ["Ga", 0.5, 0.0, 0.4639], ["Ga", 0.6667, 0.3333, 0.4639], ["Ga", 0.8333, 0.6667, 0.4639], ["Ga", 0.8333, 0.1667, 0.4639], ["N", 0.1667, 0.6667, 0.4509], ["N", 0.3333, 1.0, 0.4509], ["N", 0.1667, 0.1667, 0.4509], ["N", 0.3333, 0.5, 0.4509], ["N", 0.5, 0.8333, 0.4509], ["N", 0.5, 0.3333, 0.4509], ["N", 0.6667, 0.6667, 0.4509], ["N", 0.8333, 1.0, 0.4509], ["N", 0.6667, 0.1667, 0.4509], ["N", 0.8333, 0.5, 0.4509], ["N", 0.0, 0.8333, 0.4509], ["N", 1.0, 0.3333, 0.4509], ["Ga", 0.1667, 0.6667, 0.4112], ["Ga", 0.3333, 1.0, 0.4112], ["Ga", 0.1667, 0.1667, 0.4112], ["Ga", 0.3333, 0.5, 0.4112], ["Ga", 0.5, 0.8333, 0.4112], ["Ga", 0.5, 0.3333, 0.4112], ["Ga", 0.6667, 0.6667, 0.4112], ["Ga", 0.8333, 1.0, 0.4112], ["Ga", 0.6667, 0.1667, 0.4112], ["Ga", 0.8333, 0.5, 0.4112], ["Ga", 0.0, 0.8333, 0.4112], ["Ga", 1.0, 0.3333, 0.4112], ["N", 0.0, 0.5, 0.3982], ["N", 0.1667, 0.8333, 0.3982], ["N", 0.0, 0.0, 0.3982], ["N", 0.1667, 0.3333, 0.3982], ["N", 0.3333, 0.6667, 0.3982], ["N", 0.3333, 0.1667, 0.3982], ["N", 0.5, 0.5, 0.3982], ["N", 0.6667, 0.8333, 0.3982], ["N", 0.5, 0.0, 0.3982], ["N", 0.6667, 0.3333, 0.3982], ["N", 0.8333, 0.6667, 0.3982], ["N", 0.8333, 0.1667, 0.3982], ["Ga", 0.0, 0.5, 0.3585], ["Ga", 0.1667, 0.8333, 0.3585], ["Ga", 0.0, 0.0, 0.3585], ["Ga", 0.1667, 0.3333, 0.3585], ["Ga", 0.3333, 0.6667, 0.3585], ["Ga", 0.3333, 0.1667, 0.3585], ["Ga", 0.5, 0.5, 0.3585], ["Ga", 0.6667, 0.8333, 0.3585], ["Ga", 0.5, 0.0, 0.3585], ["Ga", 0.6667, 0.3333, 0.3585], ["Ga", 0.8333, 0.6667, 0.3585], ["Ga", 0.8333, 0.1667, 0.3585], ["N", 0.1667, 0.6667, 0.3455], ["N", 0.3333, 1.0, 0.3455], ["N", 0.1667, 0.1667, 0.3455], ["N", 0.3333, 0.5, 0.3455], ["N", 0.5, 0.8333, 0.3455], ["N", 0.5, 0.3333, 0.3455], ["N", 0.6667, 0.6667, 0.3455], ["N", 0.8333, 1.0, 0.3455], ["N", 0.6667, 0.1667, 0.3455], ["N", 0.8333, 0.5, 0.3455], ["N", 0.0, 0.8333, 0.3455], ["N", 1.0, 0.3333, 0.3455], ["H", 0.3333, 1.0, 0.3248], ["H", 0.1667, 0.1667, 0.3248], ["H", 0.3333, 0.5, 0.3248], ["H", 0.5, 0.8333, 0.3248], ["H", 0.6667, 0.6667, 0.3248], ["H", 0.6667, 0.1667, 0.3248], ["H", 0.8333, 0.5, 0.3248], ["H", 0.0, 0.8333, 0.3248], ["H", 1.0, 0.3333, 0.3248], ["Ga", 0.002, 0.4969, 0.9996], ["Ga", 0.1612, 0.831, 0.0008], ["Ga", 0.9994, 0.0039, 0.0011], ["Ga", 0.1691, 0.3324, 0.001], ["Ga", 0.342, 0.6682, 0.9986], ["Ga", 0.3348, 0.1673, 0.0007], ["Ga", 0.4997, 0.4971, 0.9998], ["Ga", 0.6715, 0.8374, 0.0009], ["Ga", 0.4953, 0.9981, 0.0002], ["Ga", 0.6707, 0.3389, 0.9986], ["Ga", 0.8331, 0.6666, 0.0024], ["Ga", 0.8355, 0.1693, 0.0002], ["N", 0.1713, 0.6678, 0.011], ["N", 0.3282, 0.9965, 0.0137], ["N", 0.1687, 0.1669, 0.0136], ["N", 0.3353, 0.5003, 0.0131], ["N", 0.5038, 0.8357, 0.0129], ["N", 0.5028, 0.3321, 0.0133], ["N", 0.6644, 0.6669, 0.013], ["N", 0.8328, 0.0026, 0.014], ["N", 0.6648, 0.1671, 0.0117], ["N", 0.8378, 0.5011, 0.0135], ["N", 0.0002, 0.836, 0.0137], ["N", 0.0028, 0.3334, 0.0138], ["Ga", 0.1676, 0.6665, 0.0519], ["Ga", 0.3326, 0.9997, 0.0529], ["Ga", 0.1672, 0.167, 0.0528], ["Ga", 0.3337, 0.5001, 0.0524], ["Ga", 0.5004, 0.8337, 0.0525], ["Ga", 0.5008, 0.3331, 0.0525], ["Ga", 0.6655, 0.6665, 0.0527], ["Ga", 0.8331, 0.0006, 0.0531], ["Ga", 0.6663, 0.167, 0.0518], ["Ga", 0.8337, 0.4992, 0.0527], ["Ga", 0.0005, 0.8342, 0.0531], ["Ga", 0.0004, 0.3333, 0.0528], ["N", 0.0, 0.5, 0.0657], ["N", 0.1667, 0.8333, 0.0657], ["N", 0.0, 0.0, 0.0657], ["N", 0.1667, 0.3333, 0.0657], ["N", 0.3333, 0.6667, 0.0657], ["N", 0.3333, 0.1667, 0.0657], ["N", 0.5, 0.5, 0.0657], ["N", 0.6667, 0.8333, 0.0657], ["N", 0.5, 0.0, 0.0657], ["N", 0.6667, 0.3333, 0.0657], ["N", 0.8333, 0.6667, 0.0657], ["N", 0.8333, 0.1667, 0.0657], ["Ga", 0.0, 0.5, 0.1054], ["Ga", 0.1667, 0.8333, 0.1054], ["Ga", 0.0, 0.0, 0.1054], ["Ga", 0.1667, 0.3333, 0.1054], ["Ga", 0.3333, 0.6667, 0.1054], ["Ga", 0.3333, 0.1667, 0.1054], ["Ga", 0.5, 0.5, 0.1054], ["Ga", 0.6667, 0.8333, 0.1054], ["Ga", 0.5, 0.0, 0.1054], ["Ga", 0.6667, 0.3333, 0.1054], ["Ga", 0.8333, 0.6667, 0.1054], ["Ga", 0.8333, 0.1667, 0.1054], ["N", 0.1667, 0.6667, 0.1184], ["N", 0.3333, 1.0, 0.1184], ["N", 0.1667, 0.1667, 0.1184], ["N", 0.3333, 0.5, 0.1184], ["N", 0.5, 0.8333, 0.1184], ["N", 0.5, 0.3333, 0.1184], ["N", 0.6667, 0.6667, 0.1184], ["N", 0.8333, 1.0, 0.1184], ["N", 0.6667, 0.1667, 0.1184], ["N", 0.8333, 0.5, 0.1184], ["N", 0.0, 0.8333, 0.1184], ["N", 1.0, 0.3333, 0.1184], ["Ga", 0.1667, 0.6667, 0.1581], ["Ga", 0.3333, 1.0, 0.1581], ["Ga", 0.1667, 0.1667, 0.1581], ["Ga", 0.3333, 0.5, 0.1581], ["Ga", 0.5, 0.8333, 0.1581], ["Ga", 0.5, 0.3333, 0.1581], ["Ga", 0.6667, 0.6667, 0.1581], ["Ga", 0.8333, 1.0, 0.1581], ["Ga", 0.6667, 0.1667, 0.1581], ["Ga", 0.8333, 0.5, 0.1581], ["Ga", 0.0, 0.8333, 0.1581], ["Ga", 1.0, 0.3333, 0.1581], ["N", 0.0, 0.5, 0.1711], ["N", 0.1667, 0.8333, 0.1711], ["N", 0.0, 0.0, 0.1711], ["N", 0.1667, 0.3333, 0.1711], ["N", 0.3333, 0.6667, 0.1711], ["N", 0.3333, 0.1667, 0.1711], ["N", 0.5, 0.5, 0.1711], ["N", 0.6667, 0.8333, 0.1711], ["N", 0.5, 0.0, 0.1711], ["N", 0.6667, 0.3333, 0.1711], ["N", 0.8333, 0.6667, 0.1711], ["N", 0.8333, 0.1667, 0.1711], ["Ga", 0.0, 0.5, 0.2108], ["Ga", 0.1667, 0.8333, 0.2108], ["Ga", 0.0, 0.0, 0.2108], ["Ga", 0.1667, 0.3333, 0.2108], ["Ga", 0.3333, 0.6667, 0.2108], ["Ga", 0.3333, 0.1667, 0.2108], ["Ga", 0.5, 0.5, 0.2108], ["Ga", 0.6667, 0.8333, 0.2108], ["Ga", 0.5, 0.0, 0.2108], ["Ga", 0.6667, 0.3333, 0.2108], ["Ga", 0.8333, 0.6667, 0.2108], ["Ga", 0.8333, 0.1667, 0.2108], ["N", 0.1667, 0.6667, 0.2238], ["N", 0.3333, 1.0, 0.2238], ["N", 0.1667, 0.1667, 0.2238], ["N", 0.3333, 0.5, 0.2238], ["N", 0.5, 0.8333, 0.2238], ["N", 0.5, 0.3333, 0.2238], ["N", 0.6667, 0.6667, 0.2238], ["N", 0.8333, 1.0, 0.2238], ["N", 0.6667, 0.1667, 0.2238], ["N", 0.8333, 0.5, 0.2238], ["N", 0.0, 0.8333, 0.2238], ["N", 1.0, 0.3333, 0.2238], ["H", 0.3333, 1.0, 0.2445], ["H", 0.1667, 0.1667, 0.2445], ["H", 0.3333, 0.5, 0.2445], ["H", 0.5, 0.8333, 0.2445], ["H", 0.6667, 0.6667, 0.2445], ["H", 0.6667, 0.1667, 0.2445], ["H", 0.8333, 0.5, 0.2445], ["H", 0.0, 0.8333, 0.2445], ["H", 1.0, 0.3333, 0.2445], ["O", 0.6561, 0.4472, 0.7721], ["O", 0.6818, 0.6598, 0.7353], ["O", 0.264, 0.5987, 0.7711], ["O", 0.2193, 0.3381, 0.6053], ["Ge", 0.2607, 0.243, 0.6945], ["O", 0.0376, 0.1485, 0.8719], ["O", 0.3326, 0.209, 0.7915], ["O", 0.5157, 0.1571, 0.6561], ["Ge", 0.2335, 0.0453, 0.7735], ["O", 0.575, 0.4629, 0.649], ["O", 0.3249, 0.142, 0.9636], ["O", 0.1245, 0.7441, 0.8439], ["O", 0.6894, 0.8622, 0.9614], ["O", 0.6062, 0.6889, 0.6826], ["Ge", 0.9332, 0.926, 0.7915], ["Sm", 0.5412, 0.2709, 0.8637], ["Sm", 0.1569, 0.6902, 0.8029], ["Ge", 0.9684, 0.7892, 0.667], ["Ge", 0.8435, 0.3357, 0.8221], ["Ge", 0.9584, 0.7519, 0.9416], ["Ge", 0.7879, 0.0932, 0.7161], ["O", 0.9199, 0.6315, 0.7473], ["Ge", 0.3086, 0.0067, 0.7149], ["O", 0.3922, 0.4169, 0.6946], ["Ge", 0.9102, 0.3749, 0.6271], ["O", 0.3928, 0.0345, 0.8417], ["O", 0.3922, 0.6614, 0.963], ["O", 0.3886, 0.7922, 0.8155], ["O", 0.7712, 0.3232, 0.854], ["O", 0.3499, 0.4031, 0.9151], ["O", 0.8951, 0.1821, 0.744], ["O", 0.6007, 0.1151, 0.8881], ["O", 0.2323, 0.4512, 0.8219], ["Ge", 0.6043, 0.7355, 0.7166], ["O", 0.3723, 0.8551, 0.8729], ["Ge", 0.0784, 0.2713, 0.7416], ["O", 0.5012, 0.4529, 0.9644], ["O", 0.6497, 0.9876, 0.8413], ["O", 0.061, 0.0183, 0.7659], ["Ge", 0.4667, 0.9163, 0.839], ["O", 0.0216, 0.9963, 0.821], ["O", 0.2665, 0.6151, 0.6047], ["Ge", 0.4994, 0.1476, 0.6213], ["O", 0.1344, 0.9386, 0.8804], ["O", 0.1368, 0.8399, 0.9589], ["Ge", 0.5537, 0.0586, 0.6788], ["O", 0.1617, 0.1953, 0.7243], ["O", 0.1388, 0.3062, 0.7753], ["O", 0.8119, 0.0321, 0.9152], ["O", 0.9552, 0.4838, 0.8061], ["O", 0.1742, 0.8239, 0.6041], ["O", 0.5482, 0.3723, 0.8255], ["Ge", 0.0403, 0.7171, 0.7215], ["Ge", 0.5011, 0.3741, 0.7925], ["O", 0.9123, 0.8529, 0.9218], ["Ge", 0.158, 0.1069, 0.8857], ["O", 0.6948, 0.9146, 0.7226], ["O", 0.6295, 0.9838, 0.6581], ["O", 0.1357, 0.9138, 0.654], ["Ge", 0.7668, 0.0718, 0.8131], ["Ge", 0.7694, 0.4395, 0.9317], ["O", 0.3564, 0.0727, 0.7477], ["O", 0.1603, 0.1285, 0.9208], ["O", 0.04, 0.9926, 0.6055], ["O", 0.8539, 0.1781, 0.9633], ["Ge", 0.1919, 0.2936, 0.9317], ["O", 0.812, 0.1945, 0.6103], ["O", 0.8925, 0.0516, 0.6386], ["O", 0.1663, 0.3315, 0.964], ["Ge", 0.26, 0.6002, 0.7351], ["O", 0.8311, 0.6757, 0.966], ["Ge", 0.8582, 0.9578, 0.9402], ["O", 0.1923, 0.8918, 0.789], ["Ge", 0.4869, 0.5284, 0.6679], ["Ge", 0.2782, 0.4663, 0.7887], ["O", 0.718, 0.1918, 0.8011], ["Ge", 0.5318, 0.7551, 0.942], ["Ge", 0.7272, 0.0156, 0.6281], ["O", 0.9156, 0.6024, 0.9221], ["O", 0.3287, 0.1183, 0.6101], ["Sm", 0.1489, 0.221, 0.831], ["O", 0.834, 0.332, 0.9186], ["O", 0.1423, 0.4323, 0.7242], ["O", 0.0639, 0.4019, 0.6424], ["O", 0.8008, 0.4119, 0.6468], ["O", 0.1263, 0.8989, 0.7171], ["O", 0.7952, 0.9695, 0.7907], ["O", 0.5179, 0.0133, 0.607], ["Ge", 0.7654, 0.6203, 0.761], ["O", 0.916, 0.211, 0.8307], ["O", 0.701, 0.3561, 0.962], ["Ge", 0.952, 0.3301, 0.9447], ["O", 0.508, 0.8452, 0.9162], ["O", 0.918, 0.9007, 0.6824], ["O", 0.9163, 0.1536, 0.6912], ["O", 0.3481, 0.1502, 0.6947], ["O", 0.832, 0.7431, 0.7873], ["O", 0.3039, 0.2126, 0.8651], ["Ge", 0.7347, 0.5179, 0.6321], ["Ge", 0.5154, 0.4812, 0.9304], ["O", 0.4434, 0.4902, 0.7817], ["O", 0.6182, 0.4193, 0.9127], ["O", 0.5876, 0.6582, 0.9228], ["O", 0.9641, 0.6636, 0.6894], ["O", 0.4035, 0.9412, 0.6972], ["O", 0.6698, 0.8746, 0.6067], ["O", 0.6157, 0.3053, 0.6062], ["O", 0.8604, 0.6932, 0.6405], ["O", 0.6741, 0.151, 0.7049], ["O", 0.3633, 0.5443, 0.649], ["Ge", 0.229, 0.4734, 0.6253], ["O", 0.1893, 0.7056, 0.7285], ["Ge", 0.2308, 0.8971, 0.8587], ["Ge", 0.9717, 0.0684, 0.6694], ["Ge", 0.1597, 0.9553, 0.6195], ["O", 0.1512, 0.1878, 0.6659], ["O", 0.0114, 0.4852, 0.9625], ["O", 0.0546, 0.3173, 0.9178], ["Sm", 0.8491, 0.1862, 0.8838], ["Ge", 0.313, 0.9922, 0.9506], ["O", 0.9861, 0.0137, 0.9648], ["Ge", 0.4716, 0.963, 0.902], ["O", 0.429, 0.6772, 0.7238], ["O", 0.3445, 0.9964, 0.9158], ["O", 0.7079, 0.5634, 0.5988], ["O", 0.4356, 0.9546, 0.9646], ["O", 0.9468, 0.4926, 0.6015]]}, "definitions": "The barrier for holes is the channel's valence edge less the insulator's, and that for electrons is the insulator's conduction edge less the channel's. By our own rule, the glass's valence edge passes over one filled level for every 20 anions, which in oxides usually puts it 0.2 to 0.7 eV under the highest, and with nitrogen can put it further. Its conduction edge passes over up to as many empty levels that are spread over fewer than ten atoms.", "run_times": ["r²SCAN and HSE06 on the channel's crystal in our DFT code (4 atoms): 11 s on 16 vCPUs (Intel Xeon).", "melt, quench and vibrations of the glass with PET-MAD, 6 runs (112 atoms): 1,906 to 2,384 s each on 4 vCPUs (AMD EPYC).", "r²SCAN relaxation of the glass in our DFT code, 6 runs (112 atoms): 360 to 1,316 s each on 16 vCPUs (Intel Xeon).", "levels of the glass in our DFT code, once with HSE06 and twice with dielectric-dependent PBE0, 6 runs (112 atoms): 482 to 1,051 s each on 16 vCPUs (AMD EPYC, Intel Xeon).", "melt and quench of the insulator on the channel with PET-MAD, 10 runs (295 atoms): 1,240 to 2,036 s each on 16 vCPUs (AMD EPYC).", "r²SCAN relaxation of the stack in our DFT code, 10 runs (385 atoms): 496 to 1,455 s each on 16 vCPUs (Intel Xeon)."]}